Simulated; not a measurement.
{"formula": "Sc2RhIr", "space_group": "P4/mmm", "property": "optical response and colour of a metal", "method": {"name": "r²SCAN", "program": "dft", "known_error": "In our tests on 21 metals, its reflectance near 633 nm missed the measured one by 4 percentage points in the median, but by 19 to 28 in copper, TiN and AuAl₂, and in an earlier test by 38 in VN."}, "notes": ["The spectrum is that of independent particles, without local fields or spin–orbit coupling. The free electrons' damping isn't calculated, but taken as 0.1 eV. The transitions between bands are smeared by 0.1 eV, and their lifetimes, which would smooth peaks and dips, are left out.", "A reflectance is a flat surface's at normal incidence, and the colour is that of its mirror reflection in daylight. They and ε are means over polarisations. The film is free-standing and has that mean ε, and the sunlight is AM1.5G. The sphere is far smaller than the wavelength, and a value for a range is a mean over photon energy. The dip is the lowest clear local minimum from 390 to 750 nm, and its place is only rough.", "The lowest plasmon is taken as the first energy at which ε₁ rises through zero with an ε₂ under 2, or under 5 if that zero is sharp. The strongest peak of energy loss can lie far higher. Over 8 eV ε₁ often grazes zero, so the plasmon can be many eV wide, and another zero could have counted. Its energy hasn't been tested against measurement."], "structure": {"cell": {"a": 3.208, "c": 6.432}, "sites": [["Sc", "2g", 0, 0, 0.2494], ["Rh", "1c", 0.5, 0.5, 0], ["Ir", "1d", 0.5, 0.5, 0.5]], "relaxed_in": "r²SCAN", "starting_structure": "a calculated one from the Open Quantum Materials Database"}, "values": {"unscreened_plasma_energy_of_free_electrons_eV": 3.59, "least_unscreened_plasma_energy_over_polarisations_eV": 3.44, "polarisation_of_plasmon_and_onset": "along c", "lowest_plasmon_eV": 11.24, "interband_onset_eV": null, "reflectance_percent": {"450 nm": 31, "550 nm": 51, "633 nm": 64, "650 nm": 65}, "permittivity_at_633_nm": {"ε1": -8.4, "ε2": 11}, "dip_in_reflectance": {"wavelength_nm": 410, "reflectance_percent": 27}, "interband_ε2": {"0.5 eV": 93, "0.75 eV": 78, "1 eV": 56, "1.25 eV": 34, "1.5 eV": 23, "2 eV": 11, "3 eV": 6.1, "5 eV": 17}, "plasmonic_quality_−ε1/ε2_at_633_nm": 0.75, "colour_CIELAB": {"L*": 77, "a*": 5, "b*": 24, "C*": 25}, "sunlight_absorbed_by_an_opaque_piece_percent": 39, "daylight_through_a_10_nm_film_percent": 44, "width_of_hyperbolic_range_eV": 0.0, "absorption_of_a_small_sphere_in_water_um2_per_um3": {"400 to 700 nm": 24, "700 to 1350 nm": 4.2}, "mean_interband_ε2_from_800_to_2500_nm": 54}, "ground_state": {"method": "r²SCAN", "program": "dft", "energy_above_hull_meV_per_atom": 11, "magnetic_order": "none"}, "notes_on_the_results": {"notes": ["The free electrons' plasma energy is 3.59 eV (3.4 across c and 3.9 along c). The plasmon is given for light polarised along c, where the crystal conducts best. That polarisation's ε₁ first rises through zero at 2.49 eV, but with an ε₂ of 6.4 that is too damped to count as a plasmon. The lowest zero that is sharp, or has little loss, is the plasmon at 11.24 eV.", "Up to 8 eV, the mean ε₂ of the transitions between bands has a local peak of 23 at 4.6 eV. For light polarised along c, the ε₂ of the transitions between bands is already over 1 at 0.3 eV, the lowest energy that is looked at, so no onset is given. A clear window, in which it stays under 1 just above the plasmon, is looked for only where the plasmon lies under 5 eV.", "Between 0.5 and 5 eV, a small sphere of it in water absorbs with its most prominent peak at 2.40 eV, where its cross-section for each volume is 34 μm² per μm³ and ε is −1.3 + 6.8i for the polarisation that absorbs most. The sphere's plasmon needs ε₁ near −3.5 and a small ε₂.", "The remaining notes are on the crystal's structure and ground state.", "The crystal lies 11 meV per atom above another structure of this formula, one from the Materials Project in space group Fm-3m."]}, "run_times": {"this_property": ["r²SCAN single point with independent-particle optics (4 atoms, 968 k-points, 484-point k-mesh for the optics, 70 bands, k·p interpolation between the k-points): 57 s on 4 vCPUs (Intel Xeon)."]}}